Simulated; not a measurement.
{"formula": "CoNiPd14", "space_group": "Amm2", "property": "plasma frequency and Fermi velocity", "method": {"name": "r²SCAN", "program": "The DFT code and BoltzTraP2 26.3.1", "known_error": "In our tests on 28 metals, its plasma frequencies missed the measured ones by 13% in the median and were mostly too high, most of all in the magnets Fe and FeSn, at 1.7 and 2.6 times the measured."}, "notes": ["The sums over the Fermi surface are at 300 K, without spin–orbit coupling. The plasma frequency is Drude's, unscreened. All electrons are taken to have one mean free path λ, which isn't calculated. Correlations that make electrons heavier are left out.", "These are the figures of the magnetic order that is given, and can change much with that order.", "The remaining notes are on the crystal's structure and ground state.", "r²SCAN puts the magnetic metals Cr, Fe and Co too low in energy beside many of their compounds, so one that has been made can seem unstable, most of all where that element is among its competing phases.", "r²SCAN can give a metal moments that are too large, or that the real one lacks, and can choose the wrong order."], "caution": "Some of these results are doubtful; see the notes after them.", "structure": {"cell": {"a": 8.971, "b": 5.495, "c": 9.481}, "sites": [["Co", "2a", 0, 0, 0], ["Ni", "2a", 0, 0, 0.5026], ["Pd", "2b", 0.5, 0, 0.334], ["Pd", "2b", 0.5, 0, 0.8341], ["Pd", "4c", 0.2464, 0, 0.165], ["Pd", "4c", 0.2478, 0, 0.6654], ["Pd", "4d", 0, 0.249, 0.7437], ["Pd", "4e", 0.5, 0.2501, 0.0828], ["Pd", "8f", 0.2388, 0.2493, 0.9182]], "relaxed_in": "r²SCAN", "starting_structure": "a calculated one from the Alexandria database"}, "values": {"plasma_frequency_eV": 4.69, "rms_fermi_velocity_1e5_m_per_s": 3.42, "resistivity_times_mean_free_path_1e-16_ohm_m2": 10.1, "lowest_plasma_frequency_eV": 3.91, "highest_plasma_frequency_eV": 5.26, "resistivity_times_mean_free_path_along_best_axis_1e-16_ohm_m2": 8.2, "resistivity_times_mean_free_path_along_worst_axis_1e-16_ohm_m2": 13.7, "spin_polarisation_of_current_percent": 31}, "ground_state": {"method": "r²SCAN", "program": "dft", "energy_above_hull_meV_per_atom": 33, "magnetic_order": "ferromagnetic"}, "notes_on_the_results": {"notes": ["The plasma frequency is 5.26 eV along b, 4.79 along c and 3.91 along a, with a root mean square of 4.69.", "The resistivity times λ is 8.20 × 10⁻¹⁶ Ω m² along b, 9.87 along c and 13.7 along a, with a harmonic mean of 10.1.", "The mean plasma frequency is 3.80 eV for the majority spin and 2.75 eV for the minority spin, which add in squares. In these sums the two spins have 0.13 and 0.92 states per eV and atom, with root-mean-square velocities of 7.97 and 2.14 × 10⁵ m/s. With one relaxation time, the current's spin polarisation is 31%, in favour of the majority spin.", "A check of the slopes at some points suggests that the interpolation makes the plasma frequency about 3% too low."]}, "run_times": {"this_property": ["r²SCAN single point with band energies, 129 runs (16 atoms, 960 k-points, spin-polarised): from 2.0 min to 8.2 min (both of those: bands at 249 k-points) on 16 vCPUs, summing to 9.1 h.", "BoltzTraP2, band interpolation and Boltzmann transport, 5 runs (16 atoms): from 13 s (42 bands, 70 irreducible k-points) to 76 s (43 bands, 2,802 irreducible k-points) on 4 vCPUs, summing to 3.2 min.", "BoltzTraP2, band interpolation and Boltzmann transport, 2 runs (16 atoms, 43 bands): 3.9 min (7,788 irreducible k-points) and 16 min (15,930 irreducible k-points) on 32 vCPUs (AMD EPYC).", "Together these used 157 vCPU-hours."]}}